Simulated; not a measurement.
{"material": "amorphous Ti₀.₇Nb₀.₃O₂.₁₅ on GaN", "family": "amorphous insulators on GaN and silicon carbide", "design": {"channel": "GaN", "host": "Ti", "guest": "Nb", "share": 0.3, "nitrogen": 0}, "what": "one periodic stack of amorphous Ti₀.₇Nb₀.₃O₂.₁₅ and GaN(0001), with two interfaces", "formula": "Ga120Nb10Ti24H18N120O82", "method": "Quenched from the melt with the learned potential PET-MAD, and partly relaxed in r²SCAN with the channel's inner planes held. The barriers use this stack's line-up, HSE06 edges for the channel, and dielectric-dependent PBE0 edges for the vibrating glass. The channel is two mirrored halves, whose backs are capped with hydrogen and face each other across a gap.", "check_against_measurements": {"summary": "Barriers for holes were compared with 18 photoemission values from three groups, mostly of simple oxides on GaN. A change of insulator within one group's values was 0.63 eV off, against 1.03 eV for predicting no change, but among the metal oxides alone it was hardly better than predicting no change. Barriers for electrons failed the same check (1.6 eV off, no better than no change), and oxynitrides, the interface's own dipole and the other properties are unchecked.", "properties": {"barrier for holes": {"bar": "missed, with an error in a change of 0.63 eV, where 0.5 was allowed and predicting no change gives 1.03", "least_change_taken_as_resolved": "0.65 eV"}}, "failed": {"barrier for electrons": "an error in a change of 1.63 eV, against a bar of 0.50 and 1.60 for predicting no change"}}, "known_limit": "Against 12 measured cases on GaN and SiC, ten of this method's conduction edges were within about 0.8 eV, as often high as low. MgO's was about 3 eV too low, and that of an oxide of Al and Ti 1.5 eV too high. So a change in the barrier for electrons between insulators was no better than predicting none.", "caveats": ["By our own rule, a cell is partly crystallised if its cations' strongest Bragg peak is over half a perfect crystal's. Glassy ones have 0.15 to 0.4 of it, and some lie between.", "The hybrid's gaps of these glasses can miss those of real films by about 2 eV either way. Silica's is 9.9 eV against a measured 8.9 (Afanas'ev and Stesmans, 2000), and MgO's barriers on GaN are 2.3 eV for holes and 0.1 for electrons, against a measured 1.2 and 2.8 (Supardan and colleagues, 2019)."], "against_photoemission": "This very pair wasn't compared. In the check's TiO₂ on GaN, the insulator's conduction edge over the channel's valence edge is 0.53 eV above one group's measured value, and the barrier for holes is 0.34 eV above one group's measured value. This design may miss by another amount.", "quench_ps": 14.1, "partly_crystallised": false, "strongest_bragg_peak_of_the_cations": 0.282, "barriers_ev": {"electrons": 0.539, "holes": 1.353}, "r2scan_gap_at_one_k_point_ev": 2.322, "largest_force_left_ev_angstrom": 0.109, "structure_from_learned_potential": {"lattice_angstrom": [[9.567, 5.524, 0.0], [-9.567, 5.524, 0.0], [0.0, 0.0, 46.908]], "sites_fractional": [["Ga", 0.9981, 0.5028, 0.5993], ["Ga", 0.1704, 0.8365, 0.5977], ["Ga", 0.001, 0.0046, 0.6], ["Ga", 0.1713, 0.3348, 0.5969], ["Ga", 0.3327, 0.6662, 0.5967], ["Ga", 0.3353, 0.1675, 0.5969], ["Ga", 0.5016, 0.5055, 0.5972], ["Ga", 0.6742, 0.836, 0.5969], ["Ga", 0.5013, 0.9969, 0.5985], ["Ga", 0.662, 0.3311, 0.5973], ["Ga", 0.8313, 0.6633, 0.5988], ["Ga", 0.833, 0.1764, 0.5993], ["N", 0.1661, 0.6677, 0.5841], ["N", 0.3368, 0.9997, 0.5837], ["N", 0.167, 0.1658, 0.5842], ["N", 0.3353, 0.5026, 0.5832], ["N", 0.5032, 0.831, 0.5848], ["N", 0.498, 0.3377, 0.5841], ["N", 0.6698, 0.6675, 0.5833], ["N", 0.8375, 0.0098, 0.5854], ["N", 0.6626, 0.1639, 0.5838], ["N", 0.8318, 0.4974, 0.5845], ["N", 0.9996, 0.8348, 0.5865], ["N", 0.0051, 0.3394, 0.5854], ["Ga", 0.1662, 0.6664, 0.5428], ["Ga", 0.3342, 0.9998, 0.5426], ["Ga", 0.1665, 0.1661, 0.5428], ["Ga", 0.3338, 0.5003, 0.5422], ["Ga", 0.5005, 0.8332, 0.5429], ["Ga", 0.4998, 0.3341, 0.5427], ["Ga", 0.6671, 0.6664, 0.5424], ["Ga", 0.8346, 0.0023, 0.5434], ["Ga", 0.666, 0.1659, 0.5428], ["Ga", 0.8334, 0.4997, 0.543], ["Ga", 0.9998, 0.8337, 0.5437], ["Ga", 0.0006, 0.3344, 0.5434], ["N", 0.0, 0.5, 0.5291], ["N", 0.1667, 0.8333, 0.5291], ["N", 0.0, 0.0, 0.5291], ["N", 0.1667, 0.3333, 0.5291], ["N", 0.3333, 0.6667, 0.5291], ["N", 0.3333, 0.1667, 0.5291], ["N", 0.5, 0.5, 0.5291], ["N", 0.6667, 0.8333, 0.5291], ["N", 0.5, 0.0, 0.5291], ["N", 0.6667, 0.3333, 0.5291], ["N", 0.8333, 0.6667, 0.5291], ["N", 0.8333, 0.1667, 0.5291], ["Ga", 0.0, 0.5, 0.4874], ["Ga", 0.1667, 0.8333, 0.4874], ["Ga", 0.0, 0.0, 0.4874], ["Ga", 0.1667, 0.3333, 0.4874], ["Ga", 0.3333, 0.6667, 0.4874], ["Ga", 0.3333, 0.1667, 0.4874], ["Ga", 0.5, 0.5, 0.4874], ["Ga", 0.6667, 0.8333, 0.4874], ["Ga", 0.5, 0.0, 0.4874], ["Ga", 0.6667, 0.3333, 0.4874], ["Ga", 0.8333, 0.6667, 0.4874], ["Ga", 0.8333, 0.1667, 0.4874], ["N", 0.1667, 0.6667, 0.4738], ["N", 0.3333, 1.0, 0.4738], ["N", 0.1667, 0.1667, 0.4738], ["N", 0.3333, 0.5, 0.4738], ["N", 0.5, 0.8333, 0.4738], ["N", 0.5, 0.3333, 0.4738], ["N", 0.6667, 0.6667, 0.4738], ["N", 0.8333, 1.0, 0.4738], ["N", 0.6667, 0.1667, 0.4738], ["N", 0.8333, 0.5, 0.4738], ["N", 0.0, 0.8333, 0.4738], ["N", 1.0, 0.3333, 0.4738], ["Ga", 0.1667, 0.6667, 0.432], ["Ga", 0.3333, 1.0, 0.432], ["Ga", 0.1667, 0.1667, 0.432], ["Ga", 0.3333, 0.5, 0.432], ["Ga", 0.5, 0.8333, 0.432], ["Ga", 0.5, 0.3333, 0.432], ["Ga", 0.6667, 0.6667, 0.432], ["Ga", 0.8333, 1.0, 0.432], ["Ga", 0.6667, 0.1667, 0.432], ["Ga", 0.8333, 0.5, 0.432], ["Ga", 0.0, 0.8333, 0.432], ["Ga", 1.0, 0.3333, 0.432], ["N", 0.0, 0.5, 0.4184], ["N", 0.1667, 0.8333, 0.4184], ["N", 0.0, 0.0, 0.4184], ["N", 0.1667, 0.3333, 0.4184], ["N", 0.3333, 0.6667, 0.4184], ["N", 0.3333, 0.1667, 0.4184], ["N", 0.5, 0.5, 0.4184], ["N", 0.6667, 0.8333, 0.4184], ["N", 0.5, 0.0, 0.4184], ["N", 0.6667, 0.3333, 0.4184], ["N", 0.8333, 0.6667, 0.4184], ["N", 0.8333, 0.1667, 0.4184], ["Ga", 0.0, 0.5, 0.3767], ["Ga", 0.1667, 0.8333, 0.3767], ["Ga", 0.0, 0.0, 0.3767], ["Ga", 0.1667, 0.3333, 0.3767], ["Ga", 0.3333, 0.6667, 0.3767], ["Ga", 0.3333, 0.1667, 0.3767], ["Ga", 0.5, 0.5, 0.3767], ["Ga", 0.6667, 0.8333, 0.3767], ["Ga", 0.5, 0.0, 0.3767], ["Ga", 0.6667, 0.3333, 0.3767], ["Ga", 0.8333, 0.6667, 0.3767], ["Ga", 0.8333, 0.1667, 0.3767], ["N", 0.1667, 0.6667, 0.363], ["N", 0.3333, 1.0, 0.363], ["N", 0.1667, 0.1667, 0.363], ["N", 0.3333, 0.5, 0.363], ["N", 0.5, 0.8333, 0.363], ["N", 0.5, 0.3333, 0.363], ["N", 0.6667, 0.6667, 0.363], ["N", 0.8333, 1.0, 0.363], ["N", 0.6667, 0.1667, 0.363], ["N", 0.8333, 0.5, 0.363], ["N", 0.0, 0.8333, 0.363], ["N", 1.0, 0.3333, 0.363], ["H", 0.3333, 1.0, 0.3413], ["H", 0.1667, 0.1667, 0.3413], ["H", 0.3333, 0.5, 0.3413], ["H", 0.5, 0.8333, 0.3413], ["H", 0.6667, 0.6667, 0.3413], ["H", 0.6667, 0.1667, 0.3413], ["H", 0.8333, 0.5, 0.3413], ["H", 0.0, 0.8333, 0.3413], ["H", 1.0, 0.3333, 0.3413], ["Ga", 0.0025, 0.5011, 0.0015], ["Ga", 0.1689, 0.8331, 0.0001], ["Ga", 0.0032, 0.0017, 0.0011], ["Ga", 0.165, 0.3306, 0.9973], ["Ga", 0.3373, 0.6653, 0.0004], ["Ga", 0.3422, 0.1701, 0.9984], ["Ga", 0.5008, 0.4969, 0.0008], ["Ga", 0.6692, 0.8371, 0.0007], ["Ga", 0.5002, 0.0005, 0.001], ["Ga", 0.6727, 0.3379, 0.0024], ["Ga", 0.8327, 0.6647, 0.0023], ["Ga", 0.8335, 0.1708, 0.9996], ["N", 0.1718, 0.6678, 0.0133], ["N", 0.3335, 0.0008, 0.0133], ["N", 0.1729, 0.1683, 0.0123], ["N", 0.3314, 0.4942, 0.0133], ["N", 0.5016, 0.8335, 0.0145], ["N", 0.5038, 0.3351, 0.0147], ["N", 0.6658, 0.6684, 0.0138], ["N", 0.8356, 0.0036, 0.0132], ["N", 0.667, 0.1684, 0.0145], ["N", 0.8384, 0.5033, 0.0157], ["N", 0.0017, 0.8335, 0.0146], ["N", 0.0016, 0.3323, 0.0135], ["Ga", 0.1676, 0.6671, 0.0552], ["Ga", 0.3333, 0.0006, 0.055], ["Ga", 0.1684, 0.1678, 0.0545], ["Ga", 0.3324, 0.4984, 0.0549], ["Ga", 0.5001, 0.8332, 0.0556], ["Ga", 0.5001, 0.3333, 0.0557], ["Ga", 0.6662, 0.6669, 0.0555], ["Ga", 0.8336, 0.0007, 0.0552], ["Ga", 0.6669, 0.1667, 0.0557], ["Ga", 0.8342, 0.5005, 0.0564], ["Ga", 0.0007, 0.8336, 0.0557], ["Ga", 0.0006, 0.3327, 0.055], ["N", 0.0, 0.5, 0.069], ["N", 0.1667, 0.8333, 0.069], ["N", 0.0, 0.0, 0.069], ["N", 0.1667, 0.3333, 0.069], ["N", 0.3333, 0.6667, 0.069], ["N", 0.3333, 0.1667, 0.069], ["N", 0.5, 0.5, 0.069], ["N", 0.6667, 0.8333, 0.069], ["N", 0.5, 0.0, 0.069], ["N", 0.6667, 0.3333, 0.069], ["N", 0.8333, 0.6667, 0.069], ["N", 0.8333, 0.1667, 0.069], ["Ga", 0.0, 0.5, 0.1107], ["Ga", 0.1667, 0.8333, 0.1107], ["Ga", 0.0, 0.0, 0.1107], ["Ga", 0.1667, 0.3333, 0.1107], ["Ga", 0.3333, 0.6667, 0.1107], ["Ga", 0.3333, 0.1667, 0.1107], ["Ga", 0.5, 0.5, 0.1107], ["Ga", 0.6667, 0.8333, 0.1107], ["Ga", 0.5, 0.0, 0.1107], ["Ga", 0.6667, 0.3333, 0.1107], ["Ga", 0.8333, 0.6667, 0.1107], ["Ga", 0.8333, 0.1667, 0.1107], ["N", 0.1667, 0.6667, 0.1244], ["N", 0.3333, 1.0, 0.1244], ["N", 0.1667, 0.1667, 0.1244], ["N", 0.3333, 0.5, 0.1244], ["N", 0.5, 0.8333, 0.1244], ["N", 0.5, 0.3333, 0.1244], ["N", 0.6667, 0.6667, 0.1244], ["N", 0.8333, 1.0, 0.1244], ["N", 0.6667, 0.1667, 0.1244], ["N", 0.8333, 0.5, 0.1244], ["N", 0.0, 0.8333, 0.1244], ["N", 1.0, 0.3333, 0.1244], ["Ga", 0.1667, 0.6667, 0.1661], ["Ga", 0.3333, 1.0, 0.1661], ["Ga", 0.1667, 0.1667, 0.1661], ["Ga", 0.3333, 0.5, 0.1661], ["Ga", 0.5, 0.8333, 0.1661], ["Ga", 0.5, 0.3333, 0.1661], ["Ga", 0.6667, 0.6667, 0.1661], ["Ga", 0.8333, 1.0, 0.1661], ["Ga", 0.6667, 0.1667, 0.1661], ["Ga", 0.8333, 0.5, 0.1661], ["Ga", 0.0, 0.8333, 0.1661], ["Ga", 1.0, 0.3333, 0.1661], ["N", 0.0, 0.5, 0.1797], ["N", 0.1667, 0.8333, 0.1797], ["N", 0.0, 0.0, 0.1797], ["N", 0.1667, 0.3333, 0.1797], ["N", 0.3333, 0.6667, 0.1797], ["N", 0.3333, 0.1667, 0.1797], ["N", 0.5, 0.5, 0.1797], ["N", 0.6667, 0.8333, 0.1797], ["N", 0.5, 0.0, 0.1797], ["N", 0.6667, 0.3333, 0.1797], ["N", 0.8333, 0.6667, 0.1797], ["N", 0.8333, 0.1667, 0.1797], ["Ga", 0.0, 0.5, 0.2215], ["Ga", 0.1667, 0.8333, 0.2215], ["Ga", 0.0, 0.0, 0.2215], ["Ga", 0.1667, 0.3333, 0.2215], ["Ga", 0.3333, 0.6667, 0.2215], ["Ga", 0.3333, 0.1667, 0.2215], ["Ga", 0.5, 0.5, 0.2215], ["Ga", 0.6667, 0.8333, 0.2215], ["Ga", 0.5, 0.0, 0.2215], ["Ga", 0.6667, 0.3333, 0.2215], ["Ga", 0.8333, 0.6667, 0.2215], ["Ga", 0.8333, 0.1667, 0.2215], ["N", 0.1667, 0.6667, 0.2351], ["N", 0.3333, 1.0, 0.2351], ["N", 0.1667, 0.1667, 0.2351], ["N", 0.3333, 0.5, 0.2351], ["N", 0.5, 0.8333, 0.2351], ["N", 0.5, 0.3333, 0.2351], ["N", 0.6667, 0.6667, 0.2351], ["N", 0.8333, 1.0, 0.2351], ["N", 0.6667, 0.1667, 0.2351], ["N", 0.8333, 0.5, 0.2351], ["N", 0.0, 0.8333, 0.2351], ["N", 1.0, 0.3333, 0.2351], ["H", 0.3333, 1.0, 0.2569], ["H", 0.1667, 0.1667, 0.2569], ["H", 0.3333, 0.5, 0.2569], ["H", 0.5, 0.8333, 0.2569], ["H", 0.6667, 0.6667, 0.2569], ["H", 0.6667, 0.1667, 0.2569], ["H", 0.8333, 0.5, 0.2569], ["H", 0.0, 0.8333, 0.2569], ["H", 1.0, 0.3333, 0.2569], ["Ti", 0.6921, 0.7723, 0.7689], ["O", 0.0484, 0.4847, 0.8534], ["O", 0.9547, 0.818, 0.9074], ["O", 0.7305, 0.8285, 0.6339], ["Nb", 0.8659, 0.3871, 0.9337], ["Ti", 0.9896, 0.9626, 0.8821], ["O", 0.9861, 0.4878, 0.9629], ["O", 0.8002, 0.1678, 0.9606], ["Ti", 0.1207, 0.1378, 0.8157], ["O", 0.0211, 0.0343, 0.6391], ["O", 0.9964, 0.9802, 0.962], ["O", 0.1638, 0.9758, 0.8742], ["O", 0.3373, 0.1368, 0.6349], ["O", 0.2196, 0.3507, 0.635], ["Nb", 0.5552, 0.9575, 0.7587], ["O", 0.2453, 0.0419, 0.7686], ["O", 0.1769, 0.5141, 0.6817], ["O", 0.7585, 0.6492, 0.6875], ["O", 0.4999, 0.9618, 0.6376], ["Ti", 0.413, 0.8088, 0.8194], ["O", 0.1357, 0.3063, 0.9586], ["O", 0.7974, 0.8805, 0.8725], ["O", 0.1446, 0.3087, 0.8249], ["O", 0.237, 0.4049, 0.7339], ["O", 0.273, 0.1286, 0.8259], ["O", 0.7022, 0.384, 0.9639], ["O", 0.8914, 0.6332, 0.8412], ["Nb", 0.6508, 0.6897, 0.6609], ["O", 0.5668, 0.7868, 0.6772], ["Nb", 0.8902, 0.6992, 0.8044], ["Ti", 0.9018, 0.5053, 0.8665], ["O", 0.0223, 0.104, 0.905], ["O", 0.5859, 0.9559, 0.7182], ["O", 0.6563, 0.8414, 0.9592], ["O", 0.3228, 0.8311, 0.6848], ["O", 0.056, 0.6832, 0.6873], ["Ti", 0.0412, 0.5359, 0.7707], ["O", 0.6921, 0.1414, 0.7667], ["O", 0.1143, 0.7998, 0.7435], ["O", 0.9891, 0.0335, 0.8418], ["O", 0.0334, 0.0976, 0.7791], ["O", 0.3701, 0.6505, 0.9624], ["O", 0.8369, 0.6774, 0.963], ["Ti", 0.8724, 0.1642, 0.7735], ["Nb", 0.9893, 0.8244, 0.9459], ["O", 0.5013, 0.5515, 0.6365], ["O", 0.307, 0.8637, 0.839], ["Nb", 0.0572, 0.9622, 0.7556], ["O", 0.35, 0.6835, 0.7273], ["O", 0.75, 0.3452, 0.8646], ["O", 0.7306, 0.725, 0.8051], ["O", 0.3638, 0.9023, 0.7424], ["O", 0.1925, 0.0137, 0.6818], ["O", 0.2088, 0.4341, 0.8908], ["Ti", 0.169, 0.6768, 0.6574], ["O", 0.8207, 0.076, 0.807], ["Ti", 0.516, 0.659, 0.946], ["Ti", 0.3076, 0.022, 0.8517], ["Ti", 0.7028, 0.2462, 0.6597], ["O", 0.0681, 0.0441, 0.7229], ["Ti", 0.3312, 0.0182, 0.66], ["O", 0.482, 0.6313, 0.9087], ["O", 0.5709, 0.63, 0.7471], ["O", 0.8014, 0.4093, 0.6809], ["O", 0.1951, 0.6851, 0.7862], ["O", 0.2073, 0.8415, 0.637], ["O", 0.3033, 0.6394, 0.6366], ["O", 0.6622, 0.2608, 0.9193], ["O", 0.4083, 0.2065, 0.961], ["Ti", 0.5503, 0.3366, 0.941], ["Ti", 0.2176, 0.743, 0.7193], ["O", 0.2941, 0.2931, 0.9154], ["Ti", 0.4102, 0.564, 0.7248], ["Nb", 0.0546, 0.0662, 0.6777], ["Ti", 0.3094, 0.4935, 0.6575], ["O", 0.625, 0.0143, 0.9071], ["O", 0.5059, 0.1082, 0.6786], ["Ti", 0.8713, 0.5869, 0.6702], ["O", 0.3275, 0.6256, 0.8318], ["O", 0.4322, 0.9549, 0.7919], ["Nb", 0.4157, 0.4469, 0.8934], ["O", 0.1055, 0.2503, 0.6859], ["O", 0.7246, 0.088, 0.6785], ["O", 0.6253, 0.3085, 0.6352], ["O", 0.0077, 0.5641, 0.6378], ["O", 0.1466, 0.8267, 0.9609], ["O", 0.8929, 0.5605, 0.782], ["O", 0.7831, 0.1337, 0.8643], ["Ti", 0.787, 0.043, 0.711], ["O", 0.9821, 0.353, 0.7801], ["O", 0.4339, 0.5172, 0.6887], ["Ti", 0.1168, 0.2807, 0.921], ["Ti", 0.5316, 0.9391, 0.6755], ["O", 0.567, 0.4283, 0.906], ["Ti", 0.6457, 0.1679, 0.8843], ["Ti", 0.0937, 0.3766, 0.7128], ["O", 0.909, 0.5285, 0.9063], ["Ti", 0.2525, 0.8823, 0.775], ["O", 0.8274, 0.2424, 0.6347], ["O", 0.8715, 0.7975, 0.7605], ["O", 0.9211, 0.2144, 0.7274], ["O", 0.3849, 0.4369, 0.8552], ["O", 0.5749, 0.8852, 0.8393], ["O", 0.5061, 0.9885, 0.9624], ["Nb", 0.2067, 0.4598, 0.85], ["O", 0.7993, 0.631, 0.6375], ["O", 0.0773, 0.5358, 0.7323], ["O", 0.7587, 0.9602, 0.7517], ["O", 0.9582, 0.3118, 0.9158], ["Nb", 0.7707, 0.989, 0.845], ["O", 0.8637, 0.9576, 0.6906], ["O", 0.4765, 0.1145, 0.8703], ["Ti", 0.6536, 0.0094, 0.944], ["O", 0.5437, 0.8106, 0.7829], ["O", 0.0647, 0.8545, 0.8], ["O", 0.5233, 0.5037, 0.9605]]}, "structure_after_r2scan": {"lattice_angstrom": [[9.567, 5.524, 0.0], [-9.567, 5.524, 0.0], [0.0, 0.0, 46.908]], "sites_fractional": [["Ga", 0.9971, 0.5008, 0.5984], ["Ga", 0.169, 0.834, 0.5974], ["Ga", 0.9992, 0.0006, 0.5989], ["Ga", 0.171, 0.3327, 0.5978], ["Ga", 0.3319, 0.6641, 0.5968], ["Ga", 0.3342, 0.1652, 0.5972], ["Ga", 0.5017, 0.5045, 0.5979], ["Ga", 0.6736, 0.8342, 0.5963], ["Ga", 0.4993, 0.9943, 0.5987], ["Ga", 0.6613, 0.3289, 0.5978], ["Ga", 0.8308, 0.6617, 0.5988], ["Ga", 0.8312, 0.1719, 0.5991], ["N", 0.1658, 0.666, 0.584], ["N", 0.3355, 0.9978, 0.5838], ["N", 0.1666, 0.1646, 0.5844], ["N", 0.3347, 0.5004, 0.5836], ["N", 0.5021, 0.8293, 0.5848], ["N", 0.4975, 0.3359, 0.5846], ["N", 0.6689, 0.6652, 0.5833], ["N", 0.8368, 0.0073, 0.5847], ["N", 0.6614, 0.1622, 0.584], ["N", 0.8301, 0.4955, 0.5844], ["N", 0.9988, 0.8317, 0.5859], ["N", 0.0039, 0.3364, 0.5858], ["Ga", 0.1663, 0.6664, 0.5426], ["Ga", 0.3341, 0.9997, 0.5426], ["Ga", 0.1666, 0.1663, 0.5429], ["Ga", 0.3338, 0.5, 0.5425], ["Ga", 0.5003, 0.8331, 0.5429], ["Ga", 0.4998, 0.3341, 0.543], ["Ga", 0.6669, 0.6659, 0.5424], ["Ga", 0.8344, 0.002, 0.5431], ["Ga", 0.6658, 0.1658, 0.5429], ["Ga", 0.8328, 0.4994, 0.543], ["Ga", 0.9995, 0.833, 0.5435], ["Ga", 0.0006, 0.3339, 0.5435], ["N", 0.0, 0.5, 0.5291], ["N", 0.1667, 0.8333, 0.5291], ["N", 0.0, 0.0, 0.5291], ["N", 0.1667, 0.3333, 0.5291], ["N", 0.3333, 0.6667, 0.5291], ["N", 0.3333, 0.1667, 0.5291], ["N", 0.5, 0.5, 0.5291], ["N", 0.6667, 0.8333, 0.5291], ["N", 0.5, 0.0, 0.5291], ["N", 0.6667, 0.3333, 0.5291], ["N", 0.8333, 0.6667, 0.5291], ["N", 0.8333, 0.1667, 0.5291], ["Ga", 0.0, 0.5, 0.4874], ["Ga", 0.1667, 0.8333, 0.4874], ["Ga", 0.0, 0.0, 0.4874], ["Ga", 0.1667, 0.3333, 0.4874], ["Ga", 0.3333, 0.6667, 0.4874], ["Ga", 0.3333, 0.1667, 0.4874], ["Ga", 0.5, 0.5, 0.4874], ["Ga", 0.6667, 0.8333, 0.4874], ["Ga", 0.5, 0.0, 0.4874], ["Ga", 0.6667, 0.3333, 0.4874], ["Ga", 0.8333, 0.6667, 0.4874], ["Ga", 0.8333, 0.1667, 0.4874], ["N", 0.1667, 0.6667, 0.4738], ["N", 0.3333, 1.0, 0.4738], ["N", 0.1667, 0.1667, 0.4738], ["N", 0.3333, 0.5, 0.4738], ["N", 0.5, 0.8333, 0.4738], ["N", 0.5, 0.3333, 0.4738], ["N", 0.6667, 0.6667, 0.4738], ["N", 0.8333, 1.0, 0.4738], ["N", 0.6667, 0.1667, 0.4738], ["N", 0.8333, 0.5, 0.4738], ["N", 0.0, 0.8333, 0.4738], ["N", 1.0, 0.3333, 0.4738], ["Ga", 0.1667, 0.6667, 0.432], ["Ga", 0.3333, 1.0, 0.432], ["Ga", 0.1667, 0.1667, 0.432], ["Ga", 0.3333, 0.5, 0.432], ["Ga", 0.5, 0.8333, 0.432], ["Ga", 0.5, 0.3333, 0.432], ["Ga", 0.6667, 0.6667, 0.432], ["Ga", 0.8333, 1.0, 0.432], ["Ga", 0.6667, 0.1667, 0.432], ["Ga", 0.8333, 0.5, 0.432], ["Ga", 0.0, 0.8333, 0.432], ["Ga", 1.0, 0.3333, 0.432], ["N", 0.0, 0.5, 0.4184], ["N", 0.1667, 0.8333, 0.4184], ["N", 0.0, 0.0, 0.4184], ["N", 0.1667, 0.3333, 0.4184], ["N", 0.3333, 0.6667, 0.4184], ["N", 0.3333, 0.1667, 0.4184], ["N", 0.5, 0.5, 0.4184], ["N", 0.6667, 0.8333, 0.4184], ["N", 0.5, 0.0, 0.4184], ["N", 0.6667, 0.3333, 0.4184], ["N", 0.8333, 0.6667, 0.4184], ["N", 0.8333, 0.1667, 0.4184], ["Ga", 0.0, 0.5, 0.3767], ["Ga", 0.1667, 0.8333, 0.3767], ["Ga", 0.0, 0.0, 0.3767], ["Ga", 0.1667, 0.3333, 0.3767], ["Ga", 0.3333, 0.6667, 0.3767], ["Ga", 0.3333, 0.1667, 0.3767], ["Ga", 0.5, 0.5, 0.3767], ["Ga", 0.6667, 0.8333, 0.3767], ["Ga", 0.5, 0.0, 0.3767], ["Ga", 0.6667, 0.3333, 0.3767], ["Ga", 0.8333, 0.6667, 0.3767], ["Ga", 0.8333, 0.1667, 0.3767], ["N", 0.1667, 0.6667, 0.363], ["N", 0.3333, 1.0, 0.363], ["N", 0.1667, 0.1667, 0.363], ["N", 0.3333, 0.5, 0.363], ["N", 0.5, 0.8333, 0.363], ["N", 0.5, 0.3333, 0.363], ["N", 0.6667, 0.6667, 0.363], ["N", 0.8333, 1.0, 0.363], ["N", 0.6667, 0.1667, 0.363], ["N", 0.8333, 0.5, 0.363], ["N", 0.0, 0.8333, 0.363], ["N", 1.0, 0.3333, 0.363], ["H", 0.3333, 1.0, 0.3413], ["H", 0.1667, 0.1667, 0.3413], ["H", 0.3333, 0.5, 0.3413], ["H", 0.5, 0.8333, 0.3413], ["H", 0.6667, 0.6667, 0.3413], ["H", 0.6667, 0.1667, 0.3413], ["H", 0.8333, 0.5, 0.3413], ["H", 0.0, 0.8333, 0.3413], ["H", 1.0, 0.3333, 0.3413], ["Ga", 1.0, 0.5001, 0.0007], ["Ga", 0.1671, 0.8334, 0.0002], ["Ga", 0.0009, 0.0018, 0.0006], ["Ga", 0.163, 0.3299, 0.997], ["Ga", 0.3329, 0.6655, 1.0], ["Ga", 0.3398, 0.1701, 0.9987], ["Ga", 0.4989, 0.5015, 0.0008], ["Ga", 0.6662, 0.8368, 0.0001], ["Ga", 0.4978, 0.0002, 0.0008], ["Ga", 0.6693, 0.3379, 0.0013], ["Ga", 0.8306, 0.6657, 0.0028], ["Ga", 0.8311, 0.17, 0.9998], ["N", 0.1673, 0.6668, 0.0132], ["N", 0.332, 0.0008, 0.0134], ["N", 0.1707, 0.168, 0.0122], ["N", 0.3278, 0.4953, 0.0132], ["N", 0.499, 0.8335, 0.0142], ["N", 0.5025, 0.3375, 0.0141], ["N", 0.6654, 0.6708, 0.0142], ["N", 0.8333, 0.0031, 0.013], ["N", 0.6647, 0.1687, 0.0142], ["N", 0.8355, 0.5018, 0.0149], ["N", 0.0004, 0.8344, 0.0145], ["N", 0.9999, 0.3322, 0.0133], ["Ga", 0.167, 0.6668, 0.0551], ["Ga", 0.3331, 0.0004, 0.0551], ["Ga", 0.168, 0.1677, 0.0545], ["Ga", 0.3318, 0.4986, 0.0548], ["Ga", 0.4998, 0.8332, 0.0554], ["Ga", 0.5002, 0.3338, 0.0554], ["Ga", 0.6662, 0.6674, 0.0556], ["Ga", 0.8332, 0.0004, 0.055], ["Ga", 0.6665, 0.1669, 0.0555], ["Ga", 0.8338, 0.5, 0.056], ["Ga", 0.0005, 0.8338, 0.0556], ["Ga", 0.0005, 0.3328, 0.0549], ["N", 0.0, 0.5, 0.069], ["N", 0.1667, 0.8333, 0.069], ["N", 0.0, 0.0, 0.069], ["N", 0.1667, 0.3333, 0.069], ["N", 0.3333, 0.6667, 0.069], ["N", 0.3333, 0.1667, 0.069], ["N", 0.5, 0.5, 0.069], ["N", 0.6667, 0.8333, 0.069], ["N", 0.5, 0.0, 0.069], ["N", 0.6667, 0.3333, 0.069], ["N", 0.8333, 0.6667, 0.069], ["N", 0.8333, 0.1667, 0.069], ["Ga", 0.0, 0.5, 0.1107], ["Ga", 0.1667, 0.8333, 0.1107], ["Ga", 0.0, 0.0, 0.1107], ["Ga", 0.1667, 0.3333, 0.1107], ["Ga", 0.3333, 0.6667, 0.1107], ["Ga", 0.3333, 0.1667, 0.1107], ["Ga", 0.5, 0.5, 0.1107], ["Ga", 0.6667, 0.8333, 0.1107], ["Ga", 0.5, 0.0, 0.1107], ["Ga", 0.6667, 0.3333, 0.1107], ["Ga", 0.8333, 0.6667, 0.1107], ["Ga", 0.8333, 0.1667, 0.1107], ["N", 0.1667, 0.6667, 0.1244], ["N", 0.3333, 1.0, 0.1244], ["N", 0.1667, 0.1667, 0.1244], ["N", 0.3333, 0.5, 0.1244], ["N", 0.5, 0.8333, 0.1244], ["N", 0.5, 0.3333, 0.1244], ["N", 0.6667, 0.6667, 0.1244], ["N", 0.8333, 1.0, 0.1244], ["N", 0.6667, 0.1667, 0.1244], ["N", 0.8333, 0.5, 0.1244], ["N", 0.0, 0.8333, 0.1244], ["N", 1.0, 0.3333, 0.1244], ["Ga", 0.1667, 0.6667, 0.1661], ["Ga", 0.3333, 1.0, 0.1661], ["Ga", 0.1667, 0.1667, 0.1661], ["Ga", 0.3333, 0.5, 0.1661], ["Ga", 0.5, 0.8333, 0.1661], ["Ga", 0.5, 0.3333, 0.1661], ["Ga", 0.6667, 0.6667, 0.1661], ["Ga", 0.8333, 1.0, 0.1661], ["Ga", 0.6667, 0.1667, 0.1661], ["Ga", 0.8333, 0.5, 0.1661], ["Ga", 0.0, 0.8333, 0.1661], ["Ga", 1.0, 0.3333, 0.1661], ["N", 0.0, 0.5, 0.1797], ["N", 0.1667, 0.8333, 0.1797], ["N", 0.0, 0.0, 0.1797], ["N", 0.1667, 0.3333, 0.1797], ["N", 0.3333, 0.6667, 0.1797], ["N", 0.3333, 0.1667, 0.1797], ["N", 0.5, 0.5, 0.1797], ["N", 0.6667, 0.8333, 0.1797], ["N", 0.5, 0.0, 0.1797], ["N", 0.6667, 0.3333, 0.1797], ["N", 0.8333, 0.6667, 0.1797], ["N", 0.8333, 0.1667, 0.1797], ["Ga", 0.0, 0.5, 0.2215], ["Ga", 0.1667, 0.8333, 0.2215], ["Ga", 0.0, 0.0, 0.2215], ["Ga", 0.1667, 0.3333, 0.2215], ["Ga", 0.3333, 0.6667, 0.2215], ["Ga", 0.3333, 0.1667, 0.2215], ["Ga", 0.5, 0.5, 0.2215], ["Ga", 0.6667, 0.8333, 0.2215], ["Ga", 0.5, 0.0, 0.2215], ["Ga", 0.6667, 0.3333, 0.2215], ["Ga", 0.8333, 0.6667, 0.2215], ["Ga", 0.8333, 0.1667, 0.2215], ["N", 0.1667, 0.6667, 0.2351], ["N", 0.3333, 1.0, 0.2351], ["N", 0.1667, 0.1667, 0.2351], ["N", 0.3333, 0.5, 0.2351], ["N", 0.5, 0.8333, 0.2351], ["N", 0.5, 0.3333, 0.2351], ["N", 0.6667, 0.6667, 0.2351], ["N", 0.8333, 1.0, 0.2351], ["N", 0.6667, 0.1667, 0.2351], ["N", 0.8333, 0.5, 0.2351], ["N", 0.0, 0.8333, 0.2351], ["N", 1.0, 0.3333, 0.2351], ["H", 0.3333, 1.0, 0.2569], ["H", 0.1667, 0.1667, 0.2569], ["H", 0.3333, 0.5, 0.2569], ["H", 0.5, 0.8333, 0.2569], ["H", 0.6667, 0.6667, 0.2569], ["H", 0.6667, 0.1667, 0.2569], ["H", 0.8333, 0.5, 0.2569], ["H", 0.0, 0.8333, 0.2569], ["H", 1.0, 0.3333, 0.2569], ["Ti", 0.6706, 0.7361, 0.769], ["O", 0.0308, 0.4443, 0.8539], ["O", 0.9479, 0.7958, 0.9079], ["O", 0.7315, 0.829, 0.6329], ["Nb", 0.8615, 0.3629, 0.9341], ["Ti", 0.9739, 0.9311, 0.8814], ["O", 0.9816, 0.4753, 0.9619], ["O", 0.7991, 0.1663, 0.9607], ["Ti", 0.101, 0.0954, 0.8151], ["O", 0.0156, 0.017, 0.638], ["O", 0.9909, 0.9771, 0.9614], ["O", 0.1497, 0.9447, 0.8731], ["O", 0.3382, 0.1315, 0.6351], ["O", 0.2206, 0.3473, 0.6361], ["Nb", 0.5348, 0.9217, 0.7581], ["O", 0.2245, 0.0074, 0.7662], ["O", 0.1643, 0.4914, 0.6813], ["O", 0.7482, 0.6234, 0.6874], ["O", 0.4873, 0.9527, 0.6378], ["Ti", 0.3887, 0.7653, 0.8179], ["O", 0.1316, 0.2969, 0.9583], ["O", 0.7799, 0.8429, 0.8723], ["O", 0.1257, 0.2641, 0.8274], ["O", 0.2075, 0.366, 0.7326], ["O", 0.2553, 0.0859, 0.8238], ["O", 0.6917, 0.3637, 0.9617], ["O", 0.8757, 0.5971, 0.8403], ["Nb", 0.6615, 0.6918, 0.6603], ["O", 0.5475, 0.7626, 0.6748], ["Nb", 0.8719, 0.6662, 0.804], ["Ti", 0.8849, 0.4681, 0.866], ["O", 0.0092, 0.0775, 0.9027], ["O", 0.5693, 0.9263, 0.7175], ["O", 0.6472, 0.8458, 0.9592], ["O", 0.3088, 0.8087, 0.6848], ["O", 0.0439, 0.6621, 0.6868], ["Ti", 0.0176, 0.4987, 0.7702], ["O", 0.6706, 0.1046, 0.7666], ["O", 0.0947, 0.7681, 0.742], ["O", 0.9653, 0.9828, 0.8396], ["O", 0.017, 0.0624, 0.7785], ["O", 0.3514, 0.6595, 0.9612], ["O", 0.8353, 0.672, 0.9635], ["Ti", 0.8516, 0.1284, 0.7727], ["Nb", 0.9857, 0.8192, 0.9464], ["O", 0.507, 0.5505, 0.6373], ["O", 0.2845, 0.8227, 0.8379], ["Nb", 0.0344, 0.9242, 0.7543], ["O", 0.3295, 0.6483, 0.7272], ["O", 0.7333, 0.3059, 0.8642], ["O", 0.7145, 0.6974, 0.806], ["O", 0.3447, 0.8684, 0.742], ["O", 0.1834, 0.0014, 0.6817], ["O", 0.198, 0.4074, 0.8918], ["Ti", 0.1607, 0.6661, 0.6563], ["O", 0.7985, 0.0283, 0.8053], ["Ti", 0.4975, 0.6645, 0.945], ["Ti", 0.2904, 0.9836, 0.8505], ["Ti", 0.6952, 0.2275, 0.6603], ["O", 0.031, 0.0029, 0.7218], ["Ti", 0.3257, 0.0096, 0.6599], ["O", 0.4659, 0.6085, 0.9079], ["O", 0.5484, 0.5908, 0.7481], ["O", 0.8011, 0.3875, 0.6817], ["O", 0.1735, 0.6501, 0.7845], ["O", 0.1979, 0.8314, 0.6369], ["O", 0.2986, 0.6343, 0.6365], ["O", 0.654, 0.2138, 0.9191], ["O", 0.3973, 0.1933, 0.961], ["Ti", 0.542, 0.2814, 0.9377], ["Ti", 0.1996, 0.7115, 0.7187], ["O", 0.2786, 0.2606, 0.9152], ["Ti", 0.3856, 0.5243, 0.7259], ["Nb", 0.033, 0.0351, 0.6768], ["Ti", 0.3113, 0.4924, 0.6581], ["O", 0.6094, 0.9753, 0.9061], ["O", 0.4967, 0.0935, 0.6791], ["Ti", 0.86, 0.564, 0.6702], ["O", 0.2997, 0.5796, 0.829], ["O", 0.411, 0.9184, 0.7913], ["Nb", 0.4035, 0.4232, 0.8953], ["O", 0.0623, 0.2113, 0.6847], ["O", 0.7105, 0.0624, 0.679], ["O", 0.6314, 0.3063, 0.636], ["O", 0.9994, 0.5496, 0.6372], ["O", 0.144, 0.8238, 0.961], ["O", 0.8715, 0.5273, 0.7812], ["O", 0.7586, 0.0866, 0.8607], ["Ti", 0.7709, 0.0078, 0.7103], ["O", 0.961, 0.3166, 0.7804], ["O", 0.4146, 0.4889, 0.6902], ["Ti", 0.1066, 0.2534, 0.9212], ["Ti", 0.5169, 0.9172, 0.6754], ["O", 0.5516, 0.396, 0.9084], ["Ti", 0.632, 0.1243, 0.8819], ["Ti", 0.0692, 0.3476, 0.7111], ["O", 0.8871, 0.494, 0.9052], ["Ti", 0.2326, 0.8498, 0.7746], ["O", 0.8157, 0.2159, 0.6358], ["O", 0.8502, 0.7593, 0.7608], ["O", 0.8957, 0.1774, 0.7284], ["O", 0.3749, 0.4111, 0.8569], ["O", 0.5492, 0.8342, 0.838], ["O", 0.5016, 0.9955, 0.9617], ["Nb", 0.1908, 0.4215, 0.8506], ["O", 0.8029, 0.6337, 0.6377], ["O", 0.0517, 0.5006, 0.7318], ["O", 0.7342, 0.9199, 0.7508], ["O", 0.9498, 0.2868, 0.9149], ["Nb", 0.7461, 0.9368, 0.8428], ["O", 0.835, 0.9116, 0.6873], ["O", 0.4615, 0.0746, 0.8691], ["Ti", 0.6462, 0.0106, 0.9431], ["O", 0.5185, 0.7716, 0.7819], ["O", 0.048, 0.8199, 0.7987], ["O", 0.5126, 0.5281, 0.9619]]}, "definitions": "The barrier for holes is the channel's valence edge less the insulator's, and that for electrons is the insulator's conduction edge less the channel's. By our own rule, the glass's valence edge passes over one filled level for every 20 anions, which in oxides usually puts it 0.2 to 0.7 eV under the highest, and with nitrogen can put it further. Its conduction edge passes over up to as many empty levels that are spread over fewer than ten atoms.", "run_times": ["r²SCAN and HSE06 on the channel's crystal (4 atoms): 11 s on 16 vCPUs (Intel Xeon).", "melt, quench and vibrations of the glass with PET-MAD, 6 runs (104 atoms): 1,478 to 1,916 s each on 4 vCPUs (AMD EPYC).", "r²SCAN relaxation of the glass in the DFT code, 6 runs (104 atoms): 357 to 1,342 s each on 16 vCPUs (AMD EPYC, Intel Xeon).", "levels of the glass in the DFT code, once with HSE06 and twice with dielectric-dependent PBE0, 6 runs (104 atoms): 288 to 648 s each on 16 vCPUs (AMD EPYC).", "melt and quench of the insulator on the channel with PET-MAD, 10 runs (284 atoms): 858 to 3,397 s each on 16 vCPUs (AMD EPYC, Intel Xeon).", "r²SCAN relaxation of the stack in the DFT code, 10 runs (374 atoms): 404 to 1,042 s each on 16 vCPUs (AMD EPYC, Intel Xeon)."]}